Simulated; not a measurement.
{"formula": "SrGeRuO5", "space_group": "C2/c", "property": "phonon spectrum", "method": {"name": "harmonic phonons by finite displacements in r²SCAN", "program": "The DFT code for the forces and phonopy 4.13 for the interpolation, with our own scripts for the force constants and sums", "known_error": "In our tests of r²SCAN on magnetic insulators, mostly with a U, the highest optical frequency at Γ, without any longitudinal shift, was typically 1% from the measured one and at worst 35% (17 crystals), and the entropy, which lacks the spins' part, up to 22% too low (4)."}, "notes": ["The force constants are from frozen waves at 6 distinct wavevectors, on a superlattice that is at least 11 Å across.", "The LO–TO splitting is from Born charges and ε∞ found by perturbation theory with PBEsol+U, on the crystal as relaxed in PBEsol+U, with a U of 3.5 eV on Ru, so the longitudinal modes and the highest frequency are less sure than the rest.", "The sums over the modes are given whether or not the crystal survives to each temperature, and leave out anharmonicity, thermal expansion and the spins' part.", "An instability between the calculated wavevectors could be missed, as could a weak one to a uniform strain.", "The Debye temperature is that of a Debye spectrum with the same mean frequency, and can lie far from the usual one, which rests on the sound waves.", "Wavevectors q are in the reciprocal axes of the conventional cell. After ≡ comes the shortest equivalent one.", "The remaining notes are on the crystal's structure and ground state.", "r²SCAN can choose the wrong magnetic order, or give one to a crystal that really has none."], "caution": "Some of these results are doubtful; see the notes after them.", "values": {"has_imaginary_modes": false, "highest_frequency_cm-1": 837, "optical_frequencies_at_gamma_cm-1": [59, 92, 119, 125, 145, 152, 155, 174, 179, 217, 218, 225, 229, 243, 244, 247, 273, 279, 289, 297, 311, 315, 341, 350, 356, 357, 381, 382, 400, 411, 429, 473, 479, 487, 494, 620, 676, 703, 719, 729, 740, 752, 773, 788, 830], "frequencies_at_zone_boundary_cm-1": {"q = (1/2, 1/2, 0)": [52, 77, 81, 111, 114, 122, 128, 149, 152, 162, 168, 188, 193, 208, 220, 221, 235, 245, 249, 266, 280, 282, 295, 321, 328, 336, 342, 357, 363, 379, 383, 396, 426, 437, 470, 484, 490, 518, 620, 675, 706, 724, 731, 750, 779, 781, 796, 830], "q = (1/2, 1/2, 1/2)": [54, 88, 102, 102, 114, 123, 138, 145, 156, 158, 172, 191, 205, 218, 229, 236, 240, 246, 248, 259, 293, 297, 308, 317, 322, 341, 341, 345, 360, 362, 378, 402, 418, 441, 461, 476, 489, 521, 690, 691, 725, 731, 733, 744, 782, 784, 816, 822], "q = (1, 0, 0) ≡ (0, 1, 0)": [59, 60, 92, 111, 121, 121, 137, 141, 145, 162, 171, 204, 214, 219, 222, 234, 240, 242, 246, 252, 264, 269, 280, 325, 326, 339, 346, 347, 362, 390, 395, 416, 418, 434, 460, 483, 495, 496, 618, 684, 714, 721, 730, 745, 770, 777, 803, 828], "q = (0, 0, 1/2)": [66, 66, 78, 78, 110, 110, 137, 137, 166, 166, 188, 188, 214, 214, 223, 223, 239, 239, 252, 252, 304, 304, 320, 320, 328, 328, 348, 348, 359, 359, 406, 406, 419, 419, 480, 480, 491, 491, 689, 689, 735, 735, 739, 739, 778, 778, 820, 820], "q = (1, 0, 1/2) ≡ (0, 1, 1/2)": [78, 78, 108, 108, 117, 117, 148, 148, 155, 155, 201, 201, 205, 205, 224, 224, 246, 246, 255, 255, 280, 280, 309, 309, 332, 332, 344, 344, 374, 374, 399, 399, 433, 433, 460, 460, 496, 496, 695, 695, 730, 730, 731, 731, 782, 782, 818, 818]}, "dispersion_cm-1": {"(ζ, 0, 0)": {"ζ = 0": [0, 0, 0, 59, 93, 119, 125, 145, 154, 155, 179, 179, 217, 218, 225, 231, 243, 244, 247, 273, 281, 289, 297, 311, 320, 341, 350, 356, 374, 382, 396, 400, 411, 429, 473, 479, 494, 513, 620, 703, 716, 729, 740, 752, 773, 782, 788, 830], "ζ = 1/2*": [62, 66, 69, 98, 102, 132, 140, 147, 152, 171, 173, 190, 194, 202, 214, 230, 237, 238, 253, 267, 277, 291, 294, 308, 317, 337, 349, 352, 363, 383, 385, 398, 430, 431, 470, 486, 492, 513, 620, 677, 715, 718, 729, 745, 771, 793, 796, 830], "ζ = 1": [59, 60, 92, 111, 121, 121, 137, 141, 145, 162, 171, 204, 214, 219, 222, 234, 240, 242, 246, 252, 264, 269, 280, 325, 326, 339, 346, 347, 362, 390, 395, 416, 418, 434, 460, 483, 495, 496, 618, 684, 714, 721, 730, 745, 770, 777, 803, 828]}, "(0, ζ, 0)": {"ζ = 0": [0, 0, 0, 59, 92, 119, 125, 145, 152, 156, 174, 182, 217, 218, 225, 229, 243, 244, 273, 276, 279, 289, 297, 315, 341, 346, 356, 357, 359, 381, 382, 400, 411, 436, 479, 487, 494, 509, 620, 676, 719, 729, 740, 752, 772, 786, 788, 830], "ζ = 1/2*": [28, 55, 70, 93, 115, 126, 127, 134, 152, 155, 173, 177, 200, 226, 231, 234, 242, 243, 261, 266, 269, 281, 286, 322, 344, 346, 348, 354, 366, 372, 384, 410, 414, 435, 467, 491, 495, 501, 619, 682, 708, 724, 740, 748, 767, 785, 800, 829], "ζ = 1": [59, 60, 92, 111, 121, 121, 137, 141, 145, 162, 171, 204, 214, 219, 222, 234, 240, 242, 246, 252, 264, 269, 280, 325, 326, 339, 346, 347, 362, 390, 395, 416, 418, 434, 460, 483, 495, 496, 618, 684, 714, 721, 730, 745, 770, 777, 803, 828]}, "(0, 0, ζ)": {"ζ = 0": [0, 0, 0, 59, 97, 119, 125, 145, 152, 155, 175, 179, 217, 218, 225, 233, 243, 244, 247, 273, 283, 289, 297, 311, 316, 341, 350, 356, 358, 382, 399, 400, 411, 429, 473, 479, 489, 494, 674, 703, 712, 729, 740, 752, 773, 788, 798, 830], "ζ = 1/4*": [30, 48, 73, 73, 108, 116, 118, 140, 160, 164, 178, 181, 213, 218, 222, 228, 236, 248, 250, 262, 291, 301, 306, 318, 321, 336, 347, 351, 361, 373, 401, 407, 410, 425, 476, 482, 483, 496, 680, 697, 722, 732, 738, 748, 775, 783, 805, 829], "ζ = 1/2": [66, 66, 78, 78, 110, 110, 137, 137, 166, 166, 188, 188, 214, 214, 223, 223, 239, 239, 252, 252, 304, 304, 320, 320, 328, 328, 348, 348, 359, 359, 406, 406, 419, 419, 480, 480, 491, 491, 689, 689, 735, 735, 739, 739, 778, 778, 820, 820]}}, "density_of_states": {"bin_width_cm-1": 50, "percent_of_modes": [1, 6, 10, 9, 12, 9, 10, 9, 6, 7, 2, 0, 1, 3, 9, 6, 3]}, "mean_frequency_cm-1": 369, "mean_frequency_by_element_cm-1": {"Sr": 137, "Ge": 297, "Ru": 255, "O": 453}, "debye_temperature_of_the_mean_frequency_K": 708, "widest_gap_cm-1": 97, "branch_groups": [{"branches": 34, "range_cm-1": [0, 448], "kinetic_energy_percent": {"O": 51, "Sr": 18, "Ru": 16, "Ge": 15}}, {"branches": 4, "range_cm-1": [456, 521], "kinetic_energy_percent": {"O": 88}}, {"branches": 6, "range_cm-1": [618, 752], "kinetic_energy_percent": {"O": 87, "Ge": 12}}, {"branches": 4, "range_cm-1": [767, 837], "kinetic_energy_percent": {"O": 95}}], "zero_point_energy_meV_per_atom": 68.6, "vibrational_free_energy_meV_per_atom": {"50 K": 68, "100 K": 67, "200 K": 58, "298 K": 41, "600 K": -45, "1000 K": -214}, "vibrational_entropy_J_per_K_mol_atoms": {"50 K": 1.3, "100 K": 4.8, "200 K": 12.7, "298 K": 19.5, "600 K": 34.3, "1000 K": 46.4}, "isochoric_heat_capacity_J_per_K_mol_atoms": {"50 K": 2.8, "100 K": 7.9, "200 K": 15.0, "298 K": 18.8, "600 K": 22.9, "1000 K": 24.2}, "isochoric_specific_heat_at_298_K_J_per_g_K": 0.441, "mean_on_site_force_constant_N_per_m": {"Sr": 121, "Ge": 547, "Ru": 498, "O": 237}, "rms_displacement_along_one_axis_at_298_K_Å": null, "rms_displacement_along_one_axis_at_0_K_Å": null, "rms_displacement_by_axis_at_298_K_Å": null}, "structure": {"cell": {"a": 6.83, "b": 9.164, "c": 7.175, "beta": 113.78}, "sites": [["Sr", "4e", 0, 0.3362, 0.25], ["Ge", "4e", 0, 0.6902, 0.25], ["Ru", "4a", 0, 0, 0], ["O", "4e", 0, 0.0543, 0.25], ["O", "8f", 0.1064, 0.2061, 0.6067], ["O", "8f", 0.1878, 0.4298, 0.9231]], "relaxed_in": "r²SCAN", "starting_structure": "a calculated one from the Alexandria database"}, "ground_state": {"method": "r²SCAN", "program": "dft", "energy_above_hull_meV_per_atom": 18, "magnetic_order": "antiferromagnetic"}, "notes_on_the_results": {"notes": ["No mode is imaginary at the wavevectors that were calculated. Between them the interpolation dips to 4i cm⁻¹ in a few modes, which is probably its own error.", "The optical frequencies at Γ are without the shift of the longitudinal modes, which takes none above the highest.", "The zone's boundary is listed only where a wave doubles the cell. The softest mode there has 61% of its kinetic energy on Sr, 15% on Ru, 13% on O and 11% on Ge, and moves the atoms mostly along c. Sr moves furthest.", "The displacements are unsettled and may be far off, and the sums at 50 to 200 K are less sure than the rest, since they rest on the longest waves, which the interpolation makes too soft.", "The forces are those of its calculated antiferromagnetic order at 0 K.", "The dispersion's lines are in the reciprocal axes of the conventional cell, and run from Γ up to the wave that doubles the primitive cell. A point with * is interpolated, which is least sure for the lowest branches, and can make a real mode imaginary. At ζ = 0 the longitudinal modes have their shift for that direction. Here the interpolation may well make the lowest modes too soft.", "The remaining notes are on the crystal's structure and ground state.", "Without a U, the gap in r²SCAN of a compound with moments on an open d shell can be several times too narrow.", "The ground state leaves out spin–orbit coupling, which is strong on Ru, and can change or remove the moments, and with them the order and any gap."]}, "run_times": {"this_property": ["r²SCAN single point, 122 runs (spin-polarised): from 37 s (32 atoms, 144 k-points) to 3.6 min (64 atoms, 72 k-points) on 16 vCPUs, summing to 3.6 h.", "PBEsol+U single point, 2 runs (32 atoms, 24 k-points, spin-polarised): 22 to 23 s each on 4 vCPUs (AMD EPYC).", "PBEsol+U single point (32 atoms, 96 k-points, spin-polarised): 21 s on 16 vCPUs (AMD EPYC).", "PBEsol+U search for the lowest filling of the orbitals (32 atoms, 8 k-points, spin-polarised, light settings): 3.0 min on 4 vCPUs (AMD EPYC).", "PBEsol+U relaxation (32 atoms, 24 k-points, spin-polarised, 6 steps): 19 s on 16 vCPUs (AMD EPYC).", "PBEsol+U single point with band energies, 2 runs (32 atoms, 96 k-points, spin-polarised): 23 s (bands at 15 k-points) and 37 s (bands at 70 k-points) on 16 vCPUs (AMD EPYC).", "PBEsol+U DFPT permittivity and Born charges with their ground state (32 atoms, 60 k-points, further k-points of its own for the field's response, spin-polarised): 2.6 min on 16 vCPUs (AMD EPYC).", "phonopy, phonon spectrum and thermal properties from given force constants (16 atoms): 5 s on 4 vCPUs (AMD EPYC).", "phonopy, phonon density of states from given force constants (16 atoms): 3 s on 4 vCPUs (AMD EPYC).", "phonopy, phonon dispersion from given force constants (16 atoms): 2 s on 4 vCPUs (AMD EPYC).", "Together these used 59 vCPU-hours."]}}